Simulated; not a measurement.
{"formula": "Ti6O7", "space_group": "P-1", "property": "a calculation that gave no result", "of": {"calculation": "small strains"}, "method": {"name": "small strains, for the crystal as relaxed in r²SCAN+U (U = 1.4 eV on Ti)", "program": "The DFT code for the ground state"}, "notes": ["The remaining notes are on the crystal's structure and ground state.", "r²SCAN+U can choose the wrong magnetic order, or give one to a crystal that really has none.", "A U can give moments to a compound with one d electron that really has none, as it does the metal SrVO₃, and VO₂, whose ions really pair.", "With a U, an order of the d orbitals can distort a crystal far more than it really does."], "caution": "The crystal's structure or ground state is in some doubt; see the notes after the results.", "structure": {"cell": {"a": 5.013, "b": 5.815, "c": 5.838, "alpha": 61.48, "beta": 75.11, "gamma": 75.13}, "sites": [["Ti", "2i", 0.2126, 0.6253, 0.622], ["Ti", "2i", 0.2421, 0.128, 0.6383], ["Ti", "2i", 0.2531, 0.6331, 0.1156], ["O", "1a", 0, 0, 0], ["O", "1b", 0, 0, 0.5], ["O", "1c", 0, 0.5, 0], ["O", "2i", 0.4939, 0.7501, 0.7364], ["O", "2i", 0.4968, 0.7196, 0.2733]], "relaxed_in": "r²SCAN+U (U = 1.4 eV on Ti)", "starting_structure": "a calculated one from the Open Quantum Materials Database"}, "ground_state": {"method": "r²SCAN+U", "program": "dft", "energy_above_hull_meV_per_atom": 48, "magnetic_order": "antiferromagnetic"}, "notes_on_the_results": {"notes": ["A strained cell's electrons did not reach self-consistency.", "The remaining notes are on the crystal's structure and ground state.", "The crystal's relaxation began in space group C2/m with 13 atoms in the primitive cell, and didn't keep that symmetry.", "The lowest calculated mixture of competing phases rests on the fitted energy of Ti, with which that metal's compounds are usually off by 0.1 eV for each of its atoms, and seldom by over 0.3. Alloys and other metal-rich compounds of Ti are left out in r²SCAN+U, and one of them might lower the mixture.", "The crystal comes out as a metal with its U, which suits insulators: a U favours moments, and an order of charges or orbitals that would open a gap can be missed."]}, "run_times": {"this_calculation": ["r²SCAN+U relaxation in a fixed cell for the elastic constants, 10 runs (26 atoms, 336 k-points, spin-polarised): from 21 min (7 steps) to 43 min (16 steps) on 16 vCPUs (AMD EPYC), summing to 4.8 h.", "r²SCAN+U relaxation in a fixed cell for the elastic constants, with its SCF unconverged, 4 runs (26 atoms, 336 k-points, spin-polarised): from 34 min (8 steps) to 79 min (7 steps) on 16 vCPUs (AMD EPYC), summing to 3.4 h.", "Together these used 131 vCPU-hours."]}}